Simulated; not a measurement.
{"formula": "Rb3Co2Cl8", "space_group": "R-3m", "property": "orbital make-up of the electronic states", "method": {"name": "r²SCAN+U+rVV10 (U = 2.3 eV on Co), with Löwdin's projections of the states", "program": "our DFT code", "known_error": "In our tests on eleven compounds of Cr to Ni, VASP's U, which acts on other orbitals than our DFT code's, gave the d states 1 to 9 points more of the valence edge, in one made the lowest empty state another band's, and moved the d states' centre up by up to 0.4 eV and the anion's p down by up to 0.6 in the five where those were compared, while another choice of orbitals often changes a share by 10 to 60% of itself."}, "notes": ["Our DFT code projects the states on free atoms' orbitals, made orthogonal by Löwdin's method, and our own script averages over energy, so counts and shares are approximate.", "A shell's centre is the mean energy of the middle 80% of its filled states, over all its element's atoms, and its marks are the means around their 10% and 90% points. Its count includes its share of the bonds, so a formally empty shell has one too.", "Energies are from the Fermi level, and states are counted down to −12 eV, or −17 for Rb 4p and Cl 3p. A shell may have gaps between its marks, so its centre is a mean and needn't be a level. Weight in a distant band can pull a mark far out, and the centre too.", "The U lowers the filled states of the shell that it acts on and raises the empty ones, so these figures depend on its size.", "Densities of states are of both spins, and are converged to about 5%, except beside narrow peaks and in dips. Those at the Fermi level are averaged over about 0.1 eV, so beside a steep edge they take in its tail.", "The empty d shell of Rb isn't projected on, though those of Ca, Sr and Ba are. So the other atoms' figures take in part of that weight, and can read up to about a fifth higher than they would beside one of those three.", "The rest of the states lies in shells that aren't named, such as most elements' outer s, or in no orbital, as between the atoms. Most metals' empty p shells aren't projected on, so their neighbours' counts and shares take in part of that weight.", "These states are calculated without spin–orbit coupling, which would split Rb 4p.", "The remaining notes are on the crystal's structure and ground state.", "r²SCAN+U+rVV10 can choose the wrong magnetic order, or give one to a crystal that really has none."], "caution": "The crystal's structure or ground state is in some doubt; see the notes after the results.", "values": {"filled_shells": {"Rb 4p": {"electrons_per_atom": 6.0, "centre_eV": -9.16, "lower_mark_eV": -9.2, "upper_mark_eV": -9.1}, "Co 3d": {"electrons_per_atom": 7.1, "centre_eV": -3.73, "lower_mark_eV": -5.4, "upper_mark_eV": -0.7}, "Cl 3p": {"electrons_per_atom": 5.6, "centre_eV": -1.88, "lower_mark_eV": -3.6, "upper_mark_eV": -0.8}}, "states_at_the_fermi_level_per_eV_per_atom": 0.57, "mean_states_per_eV_per_atom_in_ranges_from_the_fermi_level": {"−1.5 to 0 eV": 1.12, "−0.3 to 0 eV": 0.26, "0 to 0.3 eV": 0.25, "0 to 1.5 eV": 0.05}, "shares_at_the_fermi_level_percent": {"Co 3d": 58, "Cl 3p": 40, "the rest": 1}, "states_at_the_fermi_level_per_eV_per_atom_of_its_element": {"Co 3d": 2.15, "Cl 3p": 0.37}}, "structure": {"cell": {"a": 7.008, "c": 26.606}, "sites": [["Rb", "3a", 0, 0, 0], ["Rb", "6c", 0, 0, 0.2062], ["Co", "6c", 0, 0, 0.4082], ["Cl", "6c", 0, 0, 0.3249], ["Cl", "18h", 0.1627, 0.8373, 0.1043]], "relaxed_in": "r²SCAN+U+rVV10 (U = 2.3 eV on Co)", "starting_structure": "a calculated one from the Alexandria database"}, "ground_state": {"method": "r²SCAN+U+rVV10", "program": "our DFT code", "energy_above_hull_meV_per_atom": 46, "magnetic_order": "antiferromagnetic", "kind_of_order_is_decided_in_this_method": false}, "notes_on_the_results": {"notes": ["Within 1.5 eV of the Fermi level the density of states, per eV and atom and averaged over about 0.1 eV, is highest (2.33) at −1.15 eV. It stays above half of that from −1.68 to −0.78 eV, which reaches beyond those 1.5 eV. Within 1.5 eV of the Fermi level it is lowest (0.000) at +1.30 eV.", "The remaining notes are on the crystal's structure and ground state.", "The magnetic order is undecided, since the lowest states are too close to rank with confidence.", "In its magnetic order, a distortion strains the crystal by up to 0.7% and shifts atoms by up to 0.04 Å, which is averaged out in the structure that is given.", "The electrons with a U may settle in several states, and this is the lowest that a search found in this cell.", "The crystal comes out as a metal with its U, which suits insulators: a U favours moments, and an order of charges or orbitals that would open a gap can be missed."]}, "run_times": {"this_property": ["Our DFT code, r²SCAN+U+rVV10 single point with density of states (26 atoms, 80 k-points, 480-point k-mesh for the density of states, spin-polarised): 6.0 min on 16 vCPUs (AMD EPYC)."]}}